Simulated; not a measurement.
{"formula": "NiPdPt2", "space_group": "R-3m", "property": "electric field gradients and quadrupole couplings", "method": {"name": "r²SCAN", "program": "our DFT code", "known_error": "These runs use our DFT code's usual PAW data, as the ground state did."}, "notes": ["The gradients are for atoms at rest. Vzz is the tensor's principal value of largest size. A coupling is the size of eQVzz/h, for the isotope's tabulated quadrupole moment Q (Stone, IAEA, INDC(NDS)-0833, 2021).", "Spin–orbit coupling is left out, which can move the gradients at and beside Pt. In our tests it moved some heavy elements' by next to nothing, and Bi's in Bi₂Se₃ by over half.", "We haven't compared a gradient at Pt with measurement, so the known error doesn't cover it.", "The gradients are those of the magnetic state, whose order, uneven filling of the orbitals or slight distortion can give a site a gradient or an asymmetry that the structure's symmetry forbids. Where it makes a site's atoms differ, the largest is given. An NQR line leaves out the hyperfine field of that order, which would split it.", "The remaining notes are on the crystal's structure and ground state.", "r²SCAN can give a metal moments that are too large, or that the real one lacks, and can choose the wrong order."], "caution": "Some of these results are doubtful; see the notes after them.", "values": {"sites": {"Ni": {"Vzz_1e21_V_per_m2": -1.35, "asymmetry": 0.0, "isotope": "61Ni", "quadrupole_coupling_size_MHz": 5.3, "highest_NQR_line_MHz": 2.65}, "Pd": {"Vzz_1e21_V_per_m2": -2.83, "asymmetry": 0.0, "isotope": "105Pd", "quadrupole_coupling_size_MHz": 45.2, "highest_NQR_line_MHz": 13.6}, "Pt": {"Vzz_1e21_V_per_m2": 2.63, "asymmetry": 0.0, "Vzz_axis": "along c"}}}, "structure": {"cell": {"a": 2.737, "c": 26.43}, "sites": [["Ni", "3a", 0, 0, 0], ["Pd", "3b", 0, 0, 0.5], ["Pt", "6c", 0, 0, 0.2556]], "relaxed_in": "r²SCAN", "starting_structure": "a calculated one from the Alexandria database"}, "ground_state": {"method": "r²SCAN", "program": "our DFT code", "energy_above_hull_meV_per_atom": 0, "magnetic_order": "ferromagnetic"}, "notes_on_the_results": {"notes": ["At Pt, a coarser mesh of k-points changes the gradient by 6%.", "By Löwdin's projections in our DFT code, Pt's d orbitals hold 8.99 electrons, and dxy + dx²−y² − (dxz + dyz)/2 − dz² is −0.11, with z along the axis of Vzz. These counts move charge from anions to cations, so they compare only between sites with like neighbours, and to about 0.03 electron. A positive imbalance makes Vzz more positive, but uneven p orbitals, which aren't counted, often outweigh it.", "The gradient at Pd and Pt is what is left of large parts that cancel. In our repeats of gradients over 0.3 × 10²¹ V/m² that passed our other checks, our DFT code's and VASP's sizes differed by over a quarter at 3 of 36 sites of Pd.", "The gradient at Ni is less sure than the known error says. In our repeats of gradients over 0.3 × 10²¹ V/m² that passed our other checks, our DFT code's and VASP's sizes differed by over a quarter at 17 of 48 sites of Ni, against 4% of the sites of most other elements.", "At Ni and Pd, a coarser mesh of k-points may change the gradient by up to a quarter, or by 0.04 × 10²¹ V/m² where it is small."]}, "run_times": {"this_property": ["Our DFT code, r²SCAN single point with electric field gradients (4 atoms, 21,296 k-points, spin-polarised): 2.3 min on 16 vCPUs (Intel Xeon).", "Our DFT code, r²SCAN single point with electric field gradients on a coarser k-mesh as a check (4 atoms, 8,192 k-points, spin-polarised): 45 s on 16 vCPUs (Intel Xeon).", "Our DFT code, r²SCAN single point (4 atoms, 3,456 k-points, spin-polarised): 91 s on 4 vCPUs (AMD EPYC).", "Together these used 55 vCPU-minutes."]}}